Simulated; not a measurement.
{"formula": "Ba2CuO2Cl", "space_group": "R-3m", "property": "refractive index and optical absorption", "method": {"name": "r²SCAN by independent particles, moved to HSE06's gap, without excitons, local fields, phonons or spin–orbit coupling", "program": "dft", "known_error": "In our tests on 54 crystals with direct gaps over 1.2 eV, it missed the refractive index measured below the gap by 3% on average, while Abbe numbers were about a quarter too high, and absorption near the edge was often only half the measured."}, "notes": ["The onsets share the error of HSE06's gap. In our tests on 80 compounds of Cu or Ag, HSE06 missed the measured gap by 0.35 eV on average, and was usually too narrow.", "Coordinates of k are in the reciprocal axes of the conventional cell.", "The remaining notes are on the crystal's structure and ground state.", "r²SCAN puts Cu's and Ag's filled d levels too high, so such a compound's gap is typically 0.8 to 1.5 eV too narrow, and can close."], "values": {"refractive_index_at_long_wavelengths": 1.82, "electronic_permittivity": 3.33, "refractive_index_at_589_nm": 1.87, "refractive_index_at_589_nm_by_polarisation": {"across c": 1.9, "along c": 1.82}, "birefringence_at_long_wavelengths": 0.069, "birefringence_at_589_nm": 0.085, "abbe_number": 22, "onset_of_direct_absorption_at_1_per_μm_eV": 3.94, "onset_above_band_gap_eV": 0.05, "onset_of_direct_absorption_at_10_per_μm_eV": 4.31, "direct_absorption_at_589_nm_per_μm": 0, "efficiency_of_an_ideal_solar_cell_0.5_μm_thick_by_direct_absorption_percent": 0.1}, "structure": {"cell": {"a": 4.282, "c": 28.382}, "sites": [["Ba", "6c", 0, 0, 0.2456], ["Cu", "3a", 0, 0, 0], ["O", "6c", 0, 0, 0.063], ["Cl", "3b", 0, 0, 0.5]], "relaxed_in": "r²SCAN", "starting_structure": "a measured one from the Crystallography Open Database"}, "ground_state": {"method": "r²SCAN", "program": "dft", "energy_above_hull_meV_per_atom": 0, "magnetic_order": "none"}, "notes_on_the_results": {"notes": ["Every transition is moved up by 1.29 eV, which makes the least direct gap 3.89 eV, as in HSE06. That is also its band gap.", "The transition across r²SCAN's least direct gap, at the zone-boundary point k = (0.5, 0, 0.5), is weak: its Kane energy 2|p|²/m is 0.05 eV, as a mean over polarisations (0.07 across c and 0.00 along c). The first transition at that point whose mean Kane energy is 1 eV or more lies 0.75 eV higher.", "Some polarisation reaches 1 per μm at 3.92 eV, and at 4.01 eV all of them do, a spread of 0.09 eV. By axis, it is first reached at 3.92 eV across c and 4.01 eV along c.", "Up to 11 eV, the mean ε₂, smoothed, has 5 peaks, of which the lowest in energy and the most prominent are 0.94 at 4.3 eV, 3.8 at 5.0 eV, 2.7 at 7.1 eV and 4.8 at 9.0 eV."]}, "run_times": {"this_property": ["HSE06 single point with band energies (6 atoms, 81 k-points, bands at 3 k-points): 16 s on 16 vCPUs (AMD EPYC).", "r²SCAN single point with independent-particle optics, 2 runs (6 atoms, 121 k-points): 9 s (1 k-point for the optics, 23 empty bands) and 7.9 min (38 empty bands) on 4 vCPUs (AMD EPYC).", "Together these used 37 vCPU-minutes."]}}